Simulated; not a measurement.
{"formula": "UCu5", "space_group": "F-43m", "property": "electric field gradients and quadrupole couplings", "method": {"name": "r²SCAN", "program": "dft", "known_error": "In our tests on 74 crystals, none a known magnet or with a U, 83 quadrupole couplings lay typically 10% from the measured ones, but small ones can be far off, and in four salts with nearly degenerate d orbitals Fe's Mössbauer splittings were mostly 1.6 to 3 times too large."}, "notes": ["The gradients are for atoms at rest. Vzz is the tensor's principal value of largest size. A coupling is the size of eQVzz/h, for the isotope's tabulated quadrupole moment Q (Stone, IAEA, INDC(NDS)-0833, 2021). A site's number counts its element's sites in the structure's order.", "Spin–orbit coupling is left out, which can move the gradients at and beside U. In our tests it moved some heavy elements' by next to nothing, and Bi's in Bi₂Se₃ by over half.", "The gradients are those of the magnetic state, whose order, uneven filling of the orbitals or slight distortion can give a site a gradient or an asymmetry that the structure's symmetry forbids. Where it makes a site's atoms differ, the largest is given. An NQR line leaves out the hyperfine field of that order, which would split it.", "The remaining notes are on the crystal's structure and ground state.", "A partly filled 5f shell has several states in r²SCAN, and a calculation can end in one that is up to 0.1 eV per atom above the lowest, with another gap and another ranking of the magnetic orders. In our tests, r²SCAN's volumes for metals with moments on uranium ran from 4% too small to 7% too large.", "DFT can miss strong correlation in the 5f bands of uranium, so the real states at the Fermi level may be quite different.", "r²SCAN can give a metal moments that are too large, or that the real one lacks, and can choose the wrong order."], "caution": "Some of these results are doubtful; see the notes after them.", "values": {"sites": {"U": {"Vzz_1e21_V_per_m2": null}, "Cu1": {"Vzz_1e21_V_per_m2": -0.14, "asymmetry": 0.5, "Vzz_axis": "along ⟨100⟩", "isotope": "63Cu", "quadrupole_coupling_size_MHz": 0.758, "highest_NQR_line_MHz": 0.395}, "Cu2": {"Vzz_1e21_V_per_m2": -4.96, "asymmetry": 0.06, "Vzz_axis": "along ⟨111⟩", "isotope": "63Cu", "quadrupole_coupling_size_MHz": 26.4, "highest_NQR_line_MHz": 13.2}}}, "structure": {"cell": {"a": 7.017}, "sites": [["U", "4a", 0, 0, 0], ["Cu", "4c", 0.25, 0.25, 0.25], ["Cu", "16e", 0.6235, 0.6235, 0.6235]], "relaxed_in": "r²SCAN", "starting_structure": "a calculated one from the Materials Project"}, "ground_state": {"method": "r²SCAN", "program": "dft", "energy_above_hull_meV_per_atom": 22, "magnetic_order": "antiferromagnetic"}, "notes_on_the_results": {"notes": ["In 10²¹ V/m², Vzz comes out as +0.57 (asymmetry 0.00) at U. That isn't given as a value, since the f shell may be partly filled, and this calculation can't be relied on for which of its orbitals are filled.", "At Cu1, a coarser mesh of k-points changes the gradient by 6%.", "By Löwdin's projections, Cu1's d orbitals hold 9.71 electrons, and dxy + dx²−y² − (dxz + dyz)/2 − dz² is 0.00, with z along the axis of Vzz; Cu2's d orbitals hold 9.70 electrons, and dxy + dx²−y² − (dxz + dyz)/2 − dz² is −0.02, with z along the axis of Vzz. These counts move charge from anions to cations, so they compare only between sites with like neighbours, and to about 0.03 electron. A positive imbalance makes Vzz more positive, but uneven p orbitals, which aren't counted, often outweigh it.", "The structure's symmetry would allow no gradient at Cu1, but the magnetic order, or a distortion too slight to be shown, breaks that symmetry.", "The remaining notes are on the crystal's structure and ground state.", "The ground state's moments on uranium are the spins alone, without the orbital moments that spin–orbit coupling brings. The real moments on uranium, and their order, may be quite different, and in many such metals they vanish."]}, "run_times": {"this_property": ["r²SCAN single point with electric field gradients, 2 runs (24 atoms, spin-polarised): 2.3 min (245 k-points) and 5.4 min (600 k-points) on 16 vCPUs (AMD EPYC).", "r²SCAN single point (24 atoms, 256 k-points, spin-polarised): 3.3 min on 16 vCPUs (AMD EPYC).", "Together these used 2.9 vCPU-hours."]}}